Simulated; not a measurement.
{"formula": "ScNi2Si3", "space_group": "I4/mmm", "property": "electric field gradients and quadrupole couplings", "method": {"name": "r²SCAN", "program": "our DFT code", "known_error": "In our tests on 74 crystals, none a known magnet or with a U, 83 quadrupole couplings lay typically 10% from the measured ones, but small ones can be far off, and in four salts with nearly degenerate d orbitals Fe's Mössbauer splittings were mostly 1.6 to 3 times too large."}, "notes": ["The gradients are for atoms at rest. Vzz is the tensor's principal value of largest size. A coupling is the size of eQVzz/h, for the isotope's tabulated quadrupole moment Q (Stone, IAEA, INDC(NDS)-0833, 2021). A site's number counts its element's sites in the structure's order.", "The gradients are those of the magnetic state, whose order, uneven filling of the orbitals or slight distortion can give a site a gradient or an asymmetry that the structure's symmetry forbids. Where it makes a site's atoms differ, the largest is given. An NQR line leaves out the hyperfine field of that order, which would split it."], "caution": "Some of these results are doubtful; see the notes after them.", "structure": {"cell": {"a": 3.774, "c": 23.645}, "sites": [["Sc", "4e", 0, 0, 0.1499], ["Ni", "4d", 0, 0.5, 0.25], ["Ni", "4e", 0, 0, 0.4005], ["Si", "4e", 0, 0, 0.3061], ["Si", "8g", 0, 0.5, 0.05]], "relaxed_in": "r²SCAN", "starting_structure": "a calculated one from the Materials Project"}, "values": {"sites": {"Sc": {"Vzz_1e21_V_per_m2": 0.86, "asymmetry": 0.0, "Vzz_axis": "along c", "isotope": "45Sc", "quadrupole_coupling_size_MHz": 4.56, "highest_NQR_line_MHz": 0.977}, "Ni1": {"Vzz_1e21_V_per_m2": -3.31, "asymmetry": 0.0, "isotope": "61Ni", "quadrupole_coupling_size_MHz": 13.0, "highest_NQR_line_MHz": 6.49}, "Ni2": {"Vzz_1e21_V_per_m2": -2.88, "asymmetry": 0.0, "isotope": "61Ni", "quadrupole_coupling_size_MHz": 11.3, "highest_NQR_line_MHz": 5.64}, "Si1": {"Vzz_1e21_V_per_m2": -1.49, "asymmetry": 0.0}, "Si2": {"Vzz_1e21_V_per_m2": 4.74, "asymmetry": 0.24}}}, "ground_state": {"method": "r²SCAN", "program": "our DFT code", "energy_above_hull_meV_per_atom": 12, "magnetic_order": "ferromagnetic", "kind_of_order_is_decided_in_this_method": false}, "notes_on_the_results": {"notes": ["The gradient at Ni1 and Ni2 is less sure than the known error says. In our repeats of gradients over 0.3 × 10²¹ V/m² that passed our other checks, our DFT code's and VASP's sizes differed by over a quarter at 17 of 48 sites of Ni and 12 of 44 of Ir, against 4% of all others.", "At Ni1, Ni2, Si1 and Si2, a coarser mesh of k-points may change the gradient by up to a quarter, or by 0.04 × 10²¹ V/m² where it is small.", "The remaining notes are on the crystal's structure and ground state.", "The magnetic order is undecided, since the lowest states are too close to rank with confidence. DFT often gives a metal weak moments that the real one lacks, so this one's may not be real."]}, "run_times": {"this_property": ["Our DFT code, r²SCAN single point with electric field gradients, 2 runs (12 atoms, spin-polarised): 17 s (675 k-points) and 50 s (1,152 k-points) on 16 vCPUs (AMD EPYC)."]}}